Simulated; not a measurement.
{"formula": "ZnSnN2", "space_group": "I-42d", "property": "point defect", "of": {"defect": "interstitial N"}, "method": {"name": "r²SCAN supercell at one k-point, searched from several starting structures in PBEsol, relaxed in VASP, given its energies by single points in our DFT code, corrected for its size, and set against HSE06's band edges", "program": "VASP 6.6.1 for the supercells' structures, with our DFT code for their energies, our DFT code for the band edges and the permittivity, and pydefect 0.10.1 for the correction", "known_error": "This sort of defect wasn't checked systematically, but donors' levels deeper than 0.1 eV were 0.4 eV from measured ones on average, and anion vacancies' 0.6 eV; formation energies were 0.5 eV off for Schottky and Frenkel pairs, nearly all in halides, and a like calculation of neutral oxygen vacancies was 0.8 eV off. All those tests but the oxygen vacancies' had VASP's energies for the supercells, and not our DFT code's. The cells weren't relaxed again in our DFT code, which would usually change the energies only slightly. A capture's relaxation and emission peak are more sensitive to that."}, "notes": ["Charges from +3 to −3 were calculated, in a supercell of 64 atoms whose images lie 9.5 Å apart. There, at one mean-value k-point, away from Γ, VASP relaxed 27 defect structures with PBEsol, and then, with r²SCAN, the best at each charge that the defect held. A relaxation stops, often at its first step in the second functional, once it is predicted to gain under 4 meV more in the first or 8 meV in the second, and that gain is counted. One that runs out of steps may have up to 50 meV left. The size correction (after Kumagai and Oba) uses a static permittivity of 12.5 to 12.8 by axis, from our DFT code's perturbation theory with r²SCAN. That functional gives this crystal a direct gap of only 0.39 eV, so the permittivity is a rough one, from a coarse k-mesh that avoids the points of high symmetry."], "caution": "Some of these results are doubtful; see the notes after them.", "structure": {"cell": {"a": 4.745, "c": 9.575}, "sites": [["Zn", "4a", 0, 0, 0], ["Sn", "4b", 0, 0, 0.5], ["N", "8d", 0.2468, 0.25, 0.125]], "relaxed_in": "r²SCAN", "starting_structure": "a calculated one from the Open Quantum Materials Database"}, "values": {"host_band_gap_eV": 1.17, "stable_charges": [2, 1, 0], "further_charges_may_be_stable": true, "transition_levels": [{"charges": "+2/+1", "above_valence_band_eV": 0.82, "below_conduction_band_eV": 0.35}, {"charges": "+1/0", "above_valence_band_eV": null, "below_conduction_band_eV": null}], "formation_energy_with_fermi_level_at_valence_band_top_eV": {"+3": 1.51, "+2": 1.48, "+1": 2.3, "0": null}, "formation_energy_with_fermi_level_in_mid_gap_eV": 2.65, "growth_for_these_energies": {"chemical_potentials_from_elements_at_0_K_eV": {"N": -0.16}, "in_equilibrium_with": ["elemental Sn", "elemental Zn"]}, "unpaired_electrons": {"+2": 1, "+1": 2}, "capture_of_a_carrier": {"charge_before": 1, "captures": "hole", "zero_phonon_line_eV": 0.82, "relaxation_energy_eV": null, "mean_phonon_energy_meV": null, "huang_rhys_factor": null, "classical_barrier_to_nonradiative_capture_eV": null, "emission_peak_if_radiative_eV": null, "emission_width_at_300_K_eV": null}}, "ground_state": {"method": "r²SCAN", "program": "our DFT code", "energy_above_hull_meV_per_atom": 8, "magnetic_order": "none"}, "notes_on_the_results": {"notes": ["Aligned by the mean electrostatic potential, HSE06's valence-band top lies 0.58 eV below r²SCAN's, and its conduction-band bottom 0.19 eV above r²SCAN's, whose gap is 0.41 eV with the supercell's settings. These values leave out spin–orbit coupling, which hardly changes the ground state's gap. Unless it is said below, a deep level stays put while those edges move, so its depth changes by that edge's shift.", "The formation energies and levels are from single points in our DFT code with r²SCAN, at the same k-point, on the structures that VASP relaxed: the perfect cell's and the defect's at charges of +3, +2, +1, 0, −1, −2 and −3. The elements' energies are our DFT code's too, as the chemical potentials are. The structures, the spins, the orbitals that decide which states count, the band masses and the relaxation that follows a capture are VASP's. So are r²SCAN's own gap and band edges above.", "The level (+1/0) isn't given: a further electron may well be held like the one before it, but this method can't show how deeply. It isn't known whether the defect can turn negative.", "At a charge of +1, with two unpaired electrons and 72% of the atoms' spin on two N, it has 1 N at 1.29 Å. At a charge of +2, with one unpaired electron and 55% of the atoms' spin on one N, it has 1 N at 1.20 Å.", "At a charge of +3 it or the atoms near it can rearrange, but the best such structure that was found misses being stable by 0.03 eV where it comes nearest: it has 1 N at 1.15 Å.", "By these energies the crystal can't form from N₂ at 1000 K and 1 bar (−1.03 eV for N), so the growth that needs the least of that gas is taken, whether or not it is the best. From its element at 0 K, whatever else that would form, it costs 0.16 eV less.", "At a charge of +1 the defect can capture a hole from the valence-band top, which frees 0.82 eV. The energy that the atoms then give to phonons is uncertain, since before they move the captured carrier may lie partly in a band, so it isn't given, and nor is what follows from it. Any error in HSE06's gap passes into these energies.", "These further numbers aren't settled. By r²SCAN's own states, at +3, +2, +1, 0, −1, −2 and −3, (+1/0) lies 0.80 eV inside the conduction band.", "These numbers aren't settled, and are only for information. With the Fermi level at the valence-band top, the formation energy came out at 3.46 eV or less at a charge of 0. A bound isn't a run's energy, but that of the next charge with a weakly bound carrier added.", "With the Fermi level at the valence-band top, the formation energy is 6.42 eV at a charge of −1, 9.87 eV at −2 and 12.76 eV at −3. By these runs those charges are never stable, and in a larger cell the defect may not keep them.", "The size correction reaches 1.6 eV, so the energy at a charge of +3 is less sure. Each charge's spin was chosen at a k-point that splits degenerate levels, and in PBEsol unless another came close there, so a higher one may be the true one. Only its likeliest places were calculated, so a lower one may have been missed. Only the nearest neighbours are listed, so longer bonds may be left out.", "The remaining notes are on the crystal's structure and ground state.", "The crystal lies 8 meV per atom above another structure of this formula, one from the Materials Project in space group Pna2_1.", "In r²SCAN, a gap as narrow as this crystal's is often half the real one, or less."]}, "run_times": {"this_property": ["Our DFT code, r²SCAN single point, 9 runs: from 5 s (8 atoms, 75 k-points) to 2.9 min (65 atoms, 1 k-point, spin-polarised, charged cell) on 4 vCPUs, summing to 14 min.", "Our DFT code, HSE06 single point (8 atoms, 147 k-points): 7.5 min on 16 vCPUs (AMD EPYC).", "Our DFT code, r²SCAN single point with band energies (8 atoms, 6×6×6 k-mesh, bands at 4 k-points): 9 s on 4 vCPUs (AMD EPYC).", "Our DFT code, r²SCAN DFPT permittivity and Born charges with their ground state (8 atoms, 75 k-points): 3.1 min on 4 vCPUs (AMD EPYC).", "Our DFT code, r²SCAN DFPT Γ-point phonons with their ground state (8 atoms, 75 k-points): 10 min on 4 vCPUs (AMD EPYC).", "pydefect, finite-size charge corrections, 33 runs: 2 to 3 s each on 4 vCPUs, summing to 87 s.", "Its runs, timed or not, include those on the perfect crystal, and any on an element, but not those behind its hull of competing phases."]}}